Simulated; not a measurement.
{"formula": "Mg3Pd2Cu", "space_group": "Cmmm", "property": "relaxed structure and formation energy", "method": {"name": "r²SCAN", "program": "dft", "known_error": "On alloys and other crystals with few anions or none in our tests, it missed measured formation enthalpies by 0.05 eV per atom and volumes by 1.5% on average. Its competing phases and elements may have used any of our builds. Put on one zero, their energies agreed within 0.13 meV per atom in nine of ten, but about one magnetic run in fifty ended in another state."}, "notes": ["A learned potential took the relaxation's first steps, and DFT finished it. No distortion of lower symmetry was looked for, except any that an order of spins or orbitals brings, so the crystal may be unstable against one.", "The hull is built from a list of measured and predicted phases of these elements, in the same method. Most of those were relaxed by a learned potential and then loosely by DFT, which in a few left the potential's cell as it was.", "In our tests the cohesive energies of 22 transition metals missed by 0.4 eV per atom on average, and a compound carries its elements' errors in proportion.", "The states at the Fermi level are averaged over about 0.1 eV.", "A label such as Mg1 counts that element's sites, in the structure's order.", "The formation energy is relative to hcp Mg, fcc Pd (ferromagnetic in r²SCAN, unlike the real metal; the moments lower that metal by about 10 meV per Pd atom) and fcc Cu.", "Our list of phases has no other structure of this formula, so none was compared."], "structure": {"cell": {"a": 4.488, "b": 13.476, "c": 3.094}, "sites": [["Mg", "2a", 0, 0, 0], ["Mg", "4i", 0, 0.3329, 0], ["Pd", "4j", 0, 0.1647, 0.5], ["Cu", "2c", 0.5, 0, 0.5]], "relaxed_in": "r²SCAN", "before_relaxation": {"source": "a calculated one from the Alexandria database", "space_group": "Cmmm", "cell": {"a": 4.551, "b": 13.686, "c": 3.101}, "sites": [["Mg", "2a", 0, 0, 0], ["Mg", "4i", 0, 0.3313, 0], ["Pd", "4j", 0, 0.1634, 0.5], ["Cu", "2c", 0.5, 0, 0.5]]}}, "values": {"formation_energy_eV_per_atom": -0.497, "energy_above_hull_meV_per_atom": 25, "cohesive_energy_eV_per_atom": 3.37, "band_gap_eV": 0.0, "states_at_fermi_level_per_eV_per_atom": 0.33, "unenhanced_sommerfeld_coefficient_mJ_per_K2_per_mol_of_atoms": 0.78, "density_g_per_cm3": 6.2, "volume_Å3_per_atom": 15.59, "magnetic_order": "none", "dimensions_of_bonding": 3, "is_polar": false, "nearest_neighbours_Å": {"Mg–Pd": 2.71, "Mg–Cu": 2.73}, "neighbours": {"Mg1": "4 Pd at 2.71 Å, 4 Cu at 2.73 Å and 6 Mg (2 at 3.09 and 4 at 3.18 Å)", "Mg2": "6 Pd (4 at 2.73 and 2 at 2.74 Å), 2 Cu at 2.73 Å and 6 Mg (2 at 3.09, 2 at 3.17 and 2 at 3.18 Å)", "Pd": "8 Mg (2 at 2.71, 4 at 2.73 and 2 at 2.74 Å), 4 Pd (2 at 3.09 and 2 at 3.21 Å) and 2 Cu at 3.16 Å", "Cu": "8 Mg at 2.73 Å, 2 Cu at 3.09 Å and 4 Pd at 3.16 Å"}, "lowest_mixture_of_other_formulas": [{"formula": "MgPd", "space_group": "Pm-3m", "share_of_atoms": 0.5, "formation_energy_eV_per_atom": -0.717, "structure_is_from": "the Materials Project"}, {"formula": "MgCu2", "space_group": "Fd-3m", "share_of_atoms": 0.25, "formation_energy_eV_per_atom": -0.126, "structure_is_from": "the Materials Project"}, {"formula": "Mg2Pd", "space_group": "Fd-3m", "share_of_atoms": 0.25, "formation_energy_eV_per_atom": -0.528, "structure_is_from": "the Materials Project"}], "energy_above_that_mixture_meV_per_atom": 25}, "notes_on_the_results": {"notes": ["The relaxed crystal is itself among the listed phases, one from Alexandria.", "No lower state came from starting with parallel spins."]}, "run_times": {"relaxation_and_ground_state": ["The learned potential PET-MAD, first guess at the structure, which DFT may not use (6 atoms): 15 s on 4 vCPUs (AMD EPYC).", "r²SCAN single point, 5 runs (6 atoms): from 6 s (336 k-points, light settings) to 14 s (936 k-points) on 4 vCPUs (AMD EPYC), summing to 51 s.", "r²SCAN relaxation (6 atoms, 384 k-points, 6 steps): 15 s on 4 vCPUs (AMD EPYC).", "r²SCAN relaxation (6 atoms, 936 k-points, 6 steps): 12 s on 16 vCPUs (AMD EPYC).", "r²SCAN single point with band energies (6 atoms, 432 k-points, bands at 382 k-points): 8 s on 16 vCPUs (AMD EPYC).", "Together these used 11 vCPU-minutes."]}}